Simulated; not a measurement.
{"formula": "Sr6Mg7H26", "space_group": "C2/m", "property": "effective masses", "method": {"name": "r²SCAN without spin–orbit coupling or phonons, as the bare bands' conductivity masses, averaged over each edge's carriers at 300 K", "program": "The DFT code and BoltzTraP2 26.3.1", "known_error": "In our tests against HSE06 with spin–orbit coupling, r²SCAN's mean masses were 8% off for the electrons of 12 semiconductors and 13% off for the holes of nine, which were mostly too light."}, "notes": ["A carrier's mass is the harmonic mean over directions.", "The distance to the next band is the least at one k-point, among the states within 0.1 eV of the edge.", "Coordinates of k are in the reciprocal axes of the conventional cell.", "The remaining notes are on the crystal's structure and ground state.", "The measured crystal that matches it was made under high pressure, and may be only metastable at normal pressure.", "The gap in r²SCAN is typically 20 to 30% too narrow, by our tests."], "values": {"electron_mass_mₑ": 1.0, "electron_masses_by_direction_mₑ": {"along b": 0.58, "at 2° from c": 1.0, "at 2° from the normal to the bc plane": 3.8}, "electron_density_of_states_mass_mₑ": 1.9, "effective_density_of_conduction_states_at_300_K_per_cm3": 6.5e+19, "conduction_bottom_at": "near k = (0.57, 0, −0.53)", "distance_to_the_next_conduction_band_eV": 0.14, "hole_mass_mₑ": 1.9, "hole_masses_by_direction_mₑ": {"along b": 0.99, "at 13° from a": 2.5, "at 13° from the normal to the ab plane": 6.7}, "hole_density_of_states_mass_mₑ": 4.1, "effective_density_of_valence_states_at_300_K_per_cm3": 2.1e+20, "valence_top_at": "near k = (0.16, 0.56, −0.27)", "distance_to_the_next_valence_band_eV": 0.33}, "structure": {"cell": {"a": 18.14, "b": 5.618, "c": 11.55, "beta": 128.45}, "sites": [["Sr", "4i", 0.1443, 0, 0.4064], ["Sr", "4i", 0.1598, 0, 0.9018], ["Sr", "4i", 0.3512, 0, 0.8455], ["Mg", "2a", 0, 0, 0], ["Mg", "4h", 0, 0.2441, 0.5], ["Mg", "4i", 0.2783, 0, 0.2901], ["Mg", "4i", 0.4844, 0, 0.2207], ["H", "4i", 0.0931, 0, 0.5771], ["H", "4i", 0.1291, 0, 0.1684], ["H", "4i", 0.3503, 0, 0.0764], ["H", "4i", 0.3849, 0, 0.6708], ["H", "4i", 0.4122, 0, 0.4231], ["H", "8j", 0.0124, 0.2264, 0.6789], ["H", "8j", 0.0263, 0.2535, 0.9162], ["H", "8j", 0.2452, 0.2588, 0.6193], ["H", "8j", 0.2483, 0.2662, 0.8537]], "relaxed_in": "r²SCAN", "starting_structure": "a measured one, of the deuterated compound, from the Crystallography Open Database"}, "ground_state": {"method": "r²SCAN", "program": "dft", "energy_above_hull_meV_per_atom": 3, "magnetic_order": "none"}, "run_times": {"this_property": ["r²SCAN single point with band energies, 6 runs (39 atoms, 24 k-points): from 7 s (bands at 2 k-points) to 29 s (bands at 320 k-points) on 16 vCPUs (AMD EPYC), summing to 2.1 min.", "BoltzTraP2, band interpolation and Boltzmann transport (39 atoms, 4 bands, 547 irreducible k-points): 3 s on 4 vCPUs (AMD EPYC).", "Together these used 34 vCPU-minutes."]}}